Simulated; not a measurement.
{"formula": "Cu5Sb", "space_group": "Cmmm", "property": "Bader charges", "method": {"name": "r²SCAN, with Bader's analysis of the density", "program": "our DFT code", "known_error": "In our tests on over 100 crystals, our DFT code's and VASP's mean charges of an element differed by 0.01 e in the median, and by about 0.3 e at most, in perchlorates, where our DFT code's match a calculation with all the electrons."}, "notes": ["A Bader charge is not an oxidation state: in a salt it's usually smaller, and in an alloy it also counts how the atoms share the space.", "Our own script averages the atoms' charges, and gives any maximum of the density on a bond between two like atoms of a non-metal or metalloid to those atoms.", "Electrons between the atoms, as in an electride, count as an atom's unless the density has a maximum there.", "The values leave out spin–orbit coupling."], "values": {"mean_charges_e": {"Cu": 0.01, "Sb": -0.06}, "mean_basin_volumes_Å3": {"Cu": 12.2, "Sb": 19.2}}, "structure": {"cell": {"a": 3.795, "b": 11.166, "c": 3.782}, "sites": [["Cu", "2a", 0, 0, 0], ["Cu", "4i", 0, 0.3238, 0], ["Cu", "4j", 0, 0.1726, 0.5], ["Sb", "2c", 0.5, 0, 0.5]], "relaxed_in": "r²SCAN", "starting_structure": "a calculated one from the Alexandria database"}, "ground_state": {"method": "r²SCAN", "program": "our DFT code", "energy_above_hull_meV_per_atom": 83, "magnetic_order": "none"}, "run_times": {"this_property": ["Our DFT code, r²SCAN single point with Bader charges (6 atoms, 1,200 k-points): 31 s on 4 vCPUs (AMD EPYC)."]}}